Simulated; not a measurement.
{"formula": "Y3TaO7", "space_group": "Cmcm", "property": "dielectric response", "method": {"name": "r²SCAN perturbation theory, at 0 K", "program": "dft", "known_error": "In our tests against measurements, in r²SCAN, electronic permittivities under 5, in transition metals' compounds, were typically 10% off (4 crystals)."}, "notes": ["The indices and the reflectance, at normal incidence, hold well below the gap and above the vibrations, and the polarisability is by Clausius and Mossotti's relation. A single permittivity is a mean over directions, and the single index and the reflectance follow from the mean electronic permittivity. The principal indices are listed lowest first, and the birefringence is their spread.", "Tensors have x along a and y in the plane of a and b, and a Born tensor is that of the atom at its site's listed position, with a row for each direction of the field. An element's sites are numbered in the structure's order.", "The listed frequencies are harmonic, at Γ and transverse, with each degenerate set given once, and a negative one is imaginary. Stability away from Γ wasn't calculated.", "The values leave out spin–orbit coupling.", "The remaining notes are on the crystal's structure and ground state.", "In a wide-gap oxide of Ti, V, Nb, Ta, Mo or W, the gap in r²SCAN is typically 0 to 15% below the measured edge of absorption, by our tests.", "With spin–orbit coupling a gap in r²SCAN is usually too narrow, so it needn't be nearer the real one than the gap without."], "structure": {"cell": {"a": 7.405, "b": 10.488, "c": 7.466}, "sites": [["Y", "4a", 0, 0, 0], ["Y", "8g", 0.2329, 0.267, 0.25], ["Ta", "4b", 0, 0.5, 0], ["O", "4c", 0, 0.1379, 0.25], ["O", "4c", 0, 0.4342, 0.25], ["O", "4c", 0, 0.8709, 0.25], ["O", "16h", 0.1968, 0.3754, 0.532]], "relaxed_in": "r²SCAN", "starting_structure": "a calculated one from the Materials Project"}, "values": {"static_permittivity": null, "electronic_permittivity": 4.25, "ionic_permittivity": null, "refractive_index": 2.06, "principal_refractive_indices": [2.036, 2.065, 2.08], "birefringence": 0.044, "reflectance_below_the_gap": 0.12, "electronic_polarisability_Å3_per_formula_unit": 18.0, "static_permittivity_tensor": null, "electronic_permittivity_tensor": [[4.33, 0, 0], [0, 4.26, 0], [0, 0, 4.15]], "born_charges_e": [{"site": "Y1", "mean": 3.91, "tensor": [[3.98, 0, 0], [0, 3.47, 0.06], [0, 0.03, 4.26]]}, {"site": "Y2", "mean": 3.95, "tensor": [[3.77, -0.07, 0], [0.23, 4.31, 0], [0, 0, 3.75]]}, {"site": "Ta", "mean": 6.78, "tensor": [[7.26, 0, 0], [0, 6.56, -0.47], [0, -1.12, 6.52]]}, {"site": "O1", "mean": -2.65, "tensor": [[-2.84, 0, 0], [0, -2.76, 0], [0, 0, -2.35]]}, {"site": "O2", "mean": -2.76, "tensor": [[-1.59, 0, 0], [0, -2.07, 0], [0, 0, -4.63]]}, {"site": "O3", "mean": -2.6, "tensor": [[-2.85, 0, 0], [0, -2.45, 0], [0, 0, -2.52]]}, {"site": "O4", "mean": -2.64, "tensor": [[-2.88, 1.09, -0.15], [1.06, -2.84, 0.19], [-0.29, 0.33, -2.2]]}], "infrared_active_frequencies_cm-1": [-39, 87, 94, 101, 113, 140, 165, 183, 185, 188, 198, 231, 233, 263, 265, 287, 304, 312, 321, 348, 352, 379, 409, 474, 478, 493, 501, 591, 620, 669], "permittivity_that_each_adds": null, "other_optical_frequencies_cm-1": [-69, 107, 132, 146, 155, 157, 174, 195, 219, 225, 238, 241, 283, 296, 319, 325, 341, 352, 386, 392, 395, 415, 447, 480, 487, 501, 536, 556, 634, 674, 700, 782, 886], "highest_polar_longitudinal_frequency_cm-1": 745}, "ground_state": {"method": "r²SCAN", "program": "dft", "energy_above_hull_meV_per_atom": 0, "magnetic_order": "none"}, "notes_on_the_results": {"notes": ["The static permittivity is too unsure to count as a result. A vibration at Γ is imaginary, at 69i cm⁻¹, so in r²SCAN the crystal would distort, unless zero-point motion or heat holds it. The ions' response holds only at a minimum. Moving the atoms along the vibration at 69i cm⁻¹ would lower the space group to C222_1. From the electrons and the real vibrations alone, the static permittivity would be 23.1 along a, 22.3 along b and 24.5 along c, with a mean of 23.3.", "The lowest optical vibration's kinetic energy is 85% Y and 15% O, and the highest one's 99% O.", "By site, the lowest vibration's kinetic energy is 78% Y1 and 15% O4.", "The structure's symmetry forbids piezoelectricity."]}, "run_times": {"this_property": ["r²SCAN DFPT Γ-point phonons, permittivity and Born charges with their ground state (22 atoms, 36 k-points, 144-point k-mesh for the field's response in a reduced basis): 4.9 min on 16 vCPUs (AMD EPYC)."]}}